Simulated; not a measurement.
{"formula": "Rb7GdFe6O2(PO4)8", "space_group": "P-1", "property": "Bader charges", "method": {"name": "r²SCAN+U (U = 2.5 eV on Fe), with Bader's analysis of the density", "program": "our DFT code", "known_error": "In our tests on over 100 crystals, our DFT code's and VASP's mean charges of an element differed by 0.01 e in the median, and by about 0.3 e at most, in perchlorates, where our DFT code's match a calculation with all the electrons."}, "notes": ["Sites are numbered by element in the order of the structure's list, and are given only where an element's atoms differ by 0.05 e or more.", "A Bader charge is not an oxidation state: in a salt it's usually smaller, and in an alloy it also counts how the atoms share the space.", "Our own script averages the atoms' charges, and gives any maximum of the density on a bond between two like atoms of a non-metal or metalloid to those atoms.", "The remaining notes are on the crystal's structure and ground state.", "In our tests on oxides, the gap in r²SCAN with a U missed measured ones by 0.5 eV on average, and was about as often too wide as too narrow.", "r²SCAN+U can choose the wrong magnetic order, or give one to a crystal that really has none."], "caution": "The crystal's structure or ground state is in some doubt; see the notes after the results.", "values": {"mean_charges_e": {"Rb": 0.9, "Gd": 2.3, "Fe": 1.98, "P": 3.88, "O": -1.51}, "charges_of_unlike_sites_e": {"Fe1": 1.94, "Fe2": 2.01, "Fe3": 1.98, "O1": -1.56, "O2": -1.53, "O3": -1.54, "O4": -1.51, "O5": -1.57, "O6": -1.56, "O7": -1.54, "O8": -1.53, "O9": -1.5, "O10": -1.5, "O11": -1.55, "O12": -1.51, "O13": -1.5, "O14": -1.53, "O15": -1.23, "O16": -1.53, "O17": -1.52}, "mean_basin_volumes_Å3": {"Rb": 27.0, "Gd": 14.8, "Fe": 8.3, "P": 2.8, "O": 16.1}}, "structure": {"cell": {"a": 9.302, "b": 9.922, "c": 10.036, "alpha": 91.93, "beta": 94.23, "gamma": 115.96}, "sites": [["Rb", "1a", 0, 0, 0], ["Rb", "2i", 0.1271, 0.9767, 0.3752], ["Rb", "2i", 0.1827, 0.44, 0.9054], ["Rb", "2i", 0.4248, 0.7911, 0.6578], ["Gd", "1g", 0, 0.5, 0.5], ["Fe", "2i", 0.3359, 0.0935, 0.754], ["Fe", "2i", 0.3426, 0.422, 0.2776], ["Fe", "2i", 0.3448, 0.8933, 0.0325], ["P", "2i", 0.0593, 0.7576, 0.7795], ["P", "2i", 0.2902, 0.3326, 0.572], ["P", "2i", 0.3029, 0.7319, 0.3053], ["P", "2i", 0.4088, 0.2309, 0.0382], ["O", "2i", 0.0789, 0.6273, 0.7104], ["O", "2i", 0.1159, 0.2674, 0.2247], ["O", "2i", 0.126, 0.7837, 0.9286], ["O", "2i", 0.1504, 0.9021, 0.705], ["O", "2i", 0.1636, 0.392, 0.5536], ["O", "2i", 0.2046, 0.7099, 0.4255], ["O", "2i", 0.215, 0.1754, 0.6268], ["O", "2i", 0.2403, 0.8036, 0.1968], ["O", "2i", 0.2842, 0.5793, 0.2465], ["O", "2i", 0.3155, 0.2167, 0.8993], ["O", "2i", 0.3206, 0.0849, 0.1081], ["O", "2i", 0.3455, 0.3122, 0.4335], ["O", "2i", 0.4067, 0.3651, 0.1174], ["O", "2i", 0.414, 0.7331, 0.9712], ["O", "2i", 0.4327, 0.0075, 0.8764], ["O", "2i", 0.4297, 0.4415, 0.6695], ["O", "2i", 0.4816, 0.8366, 0.3546]], "relaxed_in": "r²SCAN+U (U = 2.5 eV on Fe)", "starting_structure": "a calculated one from the Materials Project"}, "ground_state": {"method": "r²SCAN+U", "program": "our DFT code", "energy_above_hull_meV_per_atom": 0, "magnetic_order": "ferrimagnetic", "kind_of_order_is_decided_in_this_method": false}, "notes_on_the_results": {"notes": ["The remaining notes are on the crystal's structure and ground state.", "The magnetic order is undecided, since the lowest states are too close to rank with confidence."]}, "run_times": {"this_property": ["Our DFT code, r²SCAN+U single point with Bader charges (56 atoms, 48 k-points, spin-polarised): 12 min on 16 vCPUs (AMD EPYC)."]}}